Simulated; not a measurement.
{"material": "amorphous SiO₂/largely crystalline HfO₂ with an oxide layer of 75% B and 25% Pm", "family": "dipole layers between amorphous silica and largely crystalline hafnia", "design": {"dopant": "B", "codopant": "Pm", "share": 25}, "added_cations_1e14_per_cm2": {"B": 5.44, "Pm": 1.81}, "method": "Learned potentials made this structure. NEP89 quenched the two films, and PET-MAD relaxed them, and then, with every mass set to 25 u, melted the middle of the stack at 5000 K, held it at 3200 K for 4.5 ps, cooled it to 1400 K in 9 ps and then to 100 K, and relaxed it. r²SCAN in our DFT code at 500 eV (PAW, Γ point, dipole correction) then relaxed it for up to 12 steps, towards 0.12 eV/Å. Atoms tagged 0 stayed where the potentials put them, and those tagged 2 moved as one body. The undoped stacks' and crystalline oxides' values were calculated beforehand in our DFT code, with the same PAW files. A threshold shift is the vacuum step of a blank, which is the same stack with a layer of HfO₂, less this stack's. The learned potential is poor for open 4f shells, so it melted La in place of Pm, and only the DFT relaxation tells the two apart. There Pm is trivalent, with its 4f electrons held in the core, so their levels are left out of the gap.", "check_against_measurements": "This method missed its check: for six elements, differences between mean shifts were 0.32 V off, where 0.25 was allowed and predicting no change gives 0.44. That supports a large change's direction, and not its size. The other quantities are unchecked. No measured shift was compared for B. No measured shift was compared for Pm.", "limits": "There is no silicon channel, gate metal or fixed charge, and the layer was put at the interface by hand. The potentials have no explicit long-range electrostatics. PET-MAD's energies favour large dipoles more than r²SCAN's do, so it probably exaggerates differences between layers. The slab's free faces can set its gap. The melt's height is fixed by an assumed volume for each oxide, which the added thickness mostly repeats.", "note": "This is one small glass. Its step scatters from glass to glass by 0.6 to 1.2 V, depending on the layer, so only the mean of many is a prediction. A state's shares are as our DFT code divides it among the atoms, and another division would give other shares.", "caution": "Some of these results are doubtful; see the notes after them.", "zero_of_the_shifts": "The blank only adds HfO₂ to HfO₂, which should shift nothing, yet its vacuum step lies 0.26 ± 0.05 V from that of the stack with no layer, for an unknown cause. So the zero of these shifts is unsure by about that much, and those from the blank were mostly more negative than the measured ones.", "threshold_shift_of_all_cells_V": {"mean": -0.311, "standard_error": 0.077, "cells": 128, "mean_from_the_stack_with_no_layer": -0.047}, "r2SCAN": {"vacuum_step_hafnia_less_silica_eV": -2.536, "slab_gap_eV": 3.794, "highest_filled_state_shares": {"O": 0.95, "Si": 0.04, "Hf": 0.0, "B": 0.0, "Pm": 0.01}, "lowest_empty_state_shares": {"O": 0.4, "Si": 0.0, "Hf": 0.59, "B": 0.0, "Pm": 0.0}, "threshold_shift_V": 0.711, "largest_force_left_eV_per_angstrom": 0.284, "dopants": {"B": {"effective_coordination_number": 2.93, "oxygen_bond_angstrom": 1.368, "share_of_its_oxygens_on_Si": 0.5, "share_of_its_oxygens_on_Hf": 0.5}, "Pm": {"effective_coordination_number": 4.64, "oxygen_bond_angstrom": 2.301, "share_of_its_oxygens_on_Si": 0.36, "share_of_its_oxygens_on_Hf": 0.64}}, "Si_O_Si_bridges": 42, "oxygens_on_one_Si": 12, "O_O_bonds": 0}, "structure_from_the_learned_potentials": {"cell_angstrom": [10.5, 10.5, 29.0], "elements": "O Si O O O O O O Si Si O O O Si O O O Si O O Si O O O Si Si O Si Si Si Si O O O O O O Si Si O Si O Si O O O O O Si Si O O O Si O O O Si O O Si O Si O O Si Si O O O O O Hf O O O Hf O O O O O O O O O Hf O Hf O O O O O O O Hf O O O O O Hf O Hf O O O Hf O Hf Hf Hf O O O Hf O Hf Hf O O O Hf Hf O Hf O Hf O O Hf O O O Hf O Hf Hf Hf O Hf O O O O O B O O O O B O Pm O B B O O B B Pm O", "tags": "11000011000111110101000110110001100010001001010111000100100101010110100021211122221122221212212211122111121222221212111121122122212211111212211111111111111111111111", "positions_angstrom": [[10.004, 6.504, 12.027], [0.833, 1.116, 9.513], [7.84, 9.416, 5.884], [8.157, 5.403, 7.673], [1.144, 0.239, 6.131], [3.814, 4.537, 5.871], [6.733, 9.345, 11.076], [6.727, 0.928, 9.873], [5.002, 1.686, 6.406], [2.759, 5.348, 6.834], [5.724, 2.92, 5.66], [4.746, 3.023, 13.232], [4.392, 9.844, 9.93], [6.456, 8.844, 12.626], [7.547, 6.868, 10.926], [5.433, 7.593, 12.288], [7.448, 3.324, 9.182], [9.119, 6.725, 10.676], [1.737, 1.59, 8.253], [6.124, 10.125, 13.595], [8.158, 5.497, 6.046], [0.932, 2.723, 5.933], [3.029, 6.828, 6.252], [9.265, 5.313, 9.842], [2.186, 8.061, 13.039], [9.995, 9.21, 8.936], [9.753, 8.192, 10.198], [1.236, 3.323, 11.524], [6.322, 9.556, 6.45], [4.019, 7.942, 6.868], [8.679, 4.283, 8.724], [5.261, 5.782, 10.244], [3.045, 7.572, 14.357], [1.177, 5.092, 6.733], [6.14, 9.698, 8.068], [0.122, 8.522, 5.888], [1.501, 6.757, 18.882], [4.744, 5.787, 8.73], [5.435, 4.437, 6.115], [9.903, 0.354, 8.986], [6.144, 6.299, 11.531], [5.652, 0.36, 5.79], [0.051, 3.935, 6.511], [6.394, 5.182, 12.623], [9.838, 3.474, 7.905], [5.171, 2.888, 10.484], [8.956, 8.503, 7.924], [1.818, 0.141, 10.393], [3.27, 10.25, 11.037], [6.172, 2.332, 9.341], [4.578, 7.365, 8.305], [5.369, 8.294, 6.036], [9.338, 4.465, 5.557], [6.242, 10.433, 15.222], [8.583, 6.984, 5.646], [2.973, 9.179, 6.777], [0.444, 2.356, 10.479], [1.333, 9.26, 6.734], [5.412, 1.902, 7.952], [2.81, 3.162, 11.416], [9.041, 8.372, 6.302], [7.507, 8.06, 13.68], [1.845, 1.586, 6.633], [6.966, 1.336, 15.678], [5.596, 4.886, 7.677], [4.252, 2.532, 11.804], [6.014, 9.99, 9.717], [3.397, 1.702, 6.224], [2.999, 9.063, 12.104], [3.217, 5.222, 8.417], [0.969, 8.95, 8.291], [6.674, 5.241, 5.416], [6.474, 7.713, 23.157], [3.962, 1.088, 17.975], [10.43, 5.974, 23.531], [8.98, 3.88, 17.962], [8.083, 9.435, 17.97], [7.312, 6.766, 15.71], [2.372, 9.471, 23.578], [5.176, 9.462, 23.527], [2.69, 4.215, 21.754], [10.471, 4.226, 21.567], [4.284, 9.509, 19.832], [6.796, 0.504, 18.189], [2.372, 5.965, 23.572], [7.946, 0.716, 21.766], [6.472, 0.714, 23.154], [7.618, 9.467, 23.584], [10.362, 4.045, 19.431], [10.477, 0.718, 21.571], [9.836, 5.664, 16.187], [10.422, 2.478, 23.522], [2.696, 0.716, 21.763], [3.686, 5.684, 15.72], [5.227, 7.708, 21.569], [7.949, 7.72, 21.773], [0.073, 1.054, 16.003], [6.513, 5.857, 18.781], [6.752, 8.565, 19.001], [5.22, 4.212, 21.561], [2.366, 2.47, 23.573], [4.832, 10.102, 15.884], [5.273, 0.836, 19.422], [9.174, 9.622, 19.815], [2.673, 2.608, 18.453], [10.479, 7.732, 21.578], [10.437, 2.822, 15.237], [7.943, 4.222, 21.761], [3.81, 5.965, 22.044], [7.613, 2.467, 23.572], [9.061, 5.97, 22.057], [1.222, 4.219, 23.151], [2.852, 5.828, 17.809], [5.225, 0.709, 21.566], [1.089, 9.505, 18.999], [5.175, 5.958, 23.523], [5.135, 7.647, 19.407], [1.518, 10.207, 15.321], [10.468, 7.778, 19.407], [8.134, 5.696, 17.284], [5.171, 2.466, 23.52], [9.506, 5.886, 19.887], [6.99, 4.097, 16.509], [1.228, 7.72, 23.161], [1.223, 0.719, 23.156], [4.001, 5.91, 19.891], [3.812, 9.466, 22.049], [7.618, 5.963, 23.582], [9.056, 2.471, 22.047], [6.468, 2.719, 19.05], [10.428, 9.478, 23.542], [3.807, 2.466, 22.043], [4.075, 2.524, 20.001], [1.359, 1.274, 17.552], [9.276, 0.809, 17.565], [7.585, 2.353, 17.409], [3.991, 7.539, 17.768], [6.468, 4.215, 23.149], [0.111, 0.738, 19.403], [9.065, 9.471, 22.061], [2.697, 7.718, 21.766], [5.393, 4.341, 19.448], [1.448, 4.245, 18.074], [1.303, 2.382, 19.868], [9.119, 7.679, 17.86], [7.301, 9.165, 15.837], [3.948, 0.936, 11.872], [0.767, 6.012, 11.868], [1.876, 6.697, 12.253], [9.796, 10.161, 14.768], [4.051, 4.135, 17.95], [9.287, 2.358, 19.958], [0.46, 3.575, 14.227], [0.821, 4.886, 14.466], [5.636, 4.56, 14.574], [1.565, 6.536, 15.98], [0.523, 9.642, 14.5], [0.487, 5.666, 15.568], [0.94, 4.851, 11.201], [0.796, 8.727, 13.549], [7.402, 7.95, 15.047], [2.804, 6.561, 15.232], [3.033, 9.646, 17.125], [0.687, 2.98, 13.026]]}, "structure_after_r2SCAN": {"cell_angstrom": [10.5, 10.5, 29.0], "elements": "O Si O O O O O O Si Si O O O Si O O O Si O O Si O O O Si Si O Si Si Si Si O O O O O O Si Si O Si O Si O O O O O Si Si O O O Si O O O Si O O Si O Si O O Si Si O O O O O Hf O O O Hf O O O O O O O O O Hf O Hf O O O O O O O Hf O O O O O Hf O Hf O O O Hf O Hf Hf Hf O O O Hf O Hf Hf O O O Hf Hf O Hf O Hf O O Hf O O O Hf O Hf Hf Hf O Hf O O O O O B O O O O B O Pm O B B O O B B Pm O", "tags": "11000011000111110101000110110001100010001001010111000100100101010110100021211122221122221212212211122111121222221212111121122122212211111212211111111111111111111111", "positions_angstrom": [[9.987, 6.476, 12.008], [0.786, 1.15, 9.479], [7.84, 9.416, 5.884], [8.157, 5.403, 7.673], [1.144, 0.239, 6.131], [3.814, 4.537, 5.871], [6.669, 9.171, 10.803], [6.753, 0.939, 9.884], [5.002, 1.686, 6.406], [2.759, 5.348, 6.834], [5.724, 2.92, 5.66], [4.402, 3.203, 13.142], [4.35, 10.087, 9.798], [6.415, 8.751, 12.347], [7.542, 6.798, 10.894], [5.382, 7.482, 12.19], [7.448, 3.324, 9.182], [9.117, 6.711, 10.651], [1.737, 1.59, 8.253], [6.048, 10.106, 13.164], [8.158, 5.497, 6.046], [0.932, 2.723, 5.933], [3.029, 6.828, 6.252], [9.289, 5.302, 9.831], [2.055, 8.205, 12.689], [9.995, 9.21, 8.936], [9.744, 8.177, 10.186], [1.214, 3.297, 11.372], [6.322, 9.556, 6.45], [4.019, 7.942, 6.868], [8.679, 4.283, 8.724], [5.259, 5.691, 10.227], [2.636, 7.954, 14.224], [1.177, 5.092, 6.733], [6.14, 9.698, 8.068], [0.122, 8.522, 5.888], [0.927, 6.29, 18.489], [4.744, 5.787, 8.73], [5.435, 4.437, 6.115], [9.903, 0.354, 8.986], [6.158, 6.188, 11.487], [5.652, 0.36, 5.79], [0.051, 3.935, 6.511], [6.414, 5.098, 12.593], [9.838, 3.474, 7.905], [5.195, 2.883, 10.496], [8.956, 8.503, 7.924], [1.751, 0.217, 10.412], [3.249, 10.373, 10.942], [6.178, 2.335, 9.339], [4.578, 7.365, 8.305], [5.369, 8.294, 6.036], [9.338, 4.465, 5.557], [6.051, 10.469, 14.756], [8.583, 6.984, 5.646], [2.973, 9.179, 6.777], [0.31, 2.406, 10.37], [1.333, 9.26, 6.734], [5.412, 1.902, 7.952], [2.748, 3.09, 11.059], [9.041, 8.372, 6.302], [7.504, 8.041, 13.389], [1.845, 1.586, 6.633], [6.779, 1.375, 15.181], [5.596, 4.886, 7.677], [4.139, 2.59, 11.705], [5.975, 10.052, 9.63], [3.397, 1.702, 6.224], [3.109, 9.033, 11.845], [3.217, 5.222, 8.417], [0.969, 8.95, 8.291], [6.674, 5.241, 5.416], [6.056, 7.693, 22.393], [3.594, 1.054, 17.204], [10.012, 5.954, 22.766], [8.7, 3.894, 17.269], [7.696, 9.465, 17.454], [6.859, 6.799, 15.383], [1.954, 9.45, 22.814], [4.759, 9.442, 22.763], [2.272, 4.195, 20.99], [10.053, 4.206, 20.803], [3.788, 9.514, 19.134], [6.45, 0.558, 17.581], [1.954, 5.945, 22.807], [7.528, 0.696, 21.002], [6.054, 0.693, 22.39], [7.2, 9.447, 22.819], [10.1, 4.096, 18.671], [10.059, 0.697, 20.806], [9.394, 5.771, 15.656], [10.004, 2.458, 22.757], [2.278, 0.695, 20.998], [3.227, 5.781, 15.125], [4.809, 7.687, 20.804], [7.531, 7.7, 21.008], [-0.41, 1.047, 15.305], [6.058, 6.008, 18.252], [6.271, 8.703, 18.459], [4.802, 4.192, 20.797], [1.948, 2.449, 22.808], [4.63, 10.076, 15.339], [4.844, 0.79, 18.705], [8.868, 9.599, 19.168], [2.308, 2.552, 17.656], [10.061, 7.711, 20.814], [9.901, 2.901, 14.785], [7.525, 4.201, 20.996], [3.392, 5.944, 21.28], [7.195, 2.447, 22.808], [8.643, 5.95, 21.292], [0.804, 4.199, 22.386], [2.42, 5.776, 17.25], [4.808, 0.689, 20.802], [0.736, 9.383, 18.204], [4.757, 5.938, 22.758], [4.681, 7.662, 18.689], [1.109, 10.289, 14.659], [10.153, 7.763, 18.702], [7.826, 5.769, 16.951], [4.753, 2.445, 22.755], [8.898, 5.835, 19.049], [6.417, 4.137, 16.351], [0.81, 7.7, 22.396], [0.805, 0.699, 22.391], [3.57, 5.862, 19.132], [3.394, 9.446, 21.285], [7.2, 5.943, 22.817], [8.638, 2.45, 21.283], [6.127, 2.664, 18.621], [10.01, 9.458, 22.777], [3.389, 2.446, 21.278], [3.659, 2.499, 19.232], [0.968, 1.202, 16.842], [8.936, 0.719, 16.943], [7.28, 2.388, 16.966], [3.377, 7.605, 17.143], [6.05, 4.194, 22.385], [-0.211, 0.728, 18.66], [8.647, 9.45, 21.297], [2.279, 7.698, 21.001], [5.048, 4.318, 18.642], [1.083, 4.14, 17.19], [0.959, 2.391, 19.117], [8.732, 7.729, 17.263], [7.088, 9.2, 15.416], [3.867, 0.997, 11.903], [0.748, 5.991, 11.825], [1.869, 6.708, 12.156], [9.474, 10.361, 13.824], [3.673, 4.119, 17.184], [8.942, 2.333, 19.152], [0.2, 3.575, 13.91], [0.511, 4.897, 14.1], [5.274, 4.754, 14.391], [1.113, 6.658, 15.534], [0.208, 9.818, 13.681], [0.076, 5.735, 15.11], [0.937, 4.838, 11.172], [0.613, 8.935, 12.754], [7.178, 7.936, 14.709], [2.366, 6.752, 14.838], [2.674, 9.682, 16.278], [0.787, 2.869, 12.895]]}, "notes_on_the_results": {"known_limit": "Where our DFT code holds a lanthanide's 4f shell in the core, it uses pslibrary's PAW files with an added f projector. That projector was set by agreement with VASP, so a repeat in VASP isn't wholly independent. "}, "run_times": ["melt and quench of 2 cells with the learned potential PET-MAD, 64 runs (164 atoms): 3,337 to 7,454 s each on 4 vCPUs (AMD EPYC).", "r²SCAN relaxation in our DFT code, 128 runs (164 atoms): 127 to 736 s each on 16 vCPUs (AMD EPYC, Intel Xeon).", "HSE06 single point in our DFT code, 4 runs (164 atoms): 388 to 731 s each on 16 vCPUs (AMD EPYC, Intel Xeon)."]}